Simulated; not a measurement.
{"formula": "C13H12N2O4S2", "space_group": "P-1", "property": "spin–orbit splittings at the band edges", "method": {"name": "r²SCAN with spin–orbit coupling", "program": "dft", "known_error": "In our tests on 11 semiconductors with no atom heavier than tellurium, r²SCAN's split-off energies were typically 5% under the measured ones (in Carrier and Wei, arXiv:cond-mat/0403409), while its gaps are usually too narrow, and its spin splittings have had only one test against measurement (Sakano et al., arXiv:1205.3005)."}, "notes": ["The bands, and so the gap, were made self-consistent with spin–orbit coupling, with no atom moved.", "The crystal has an inversion, which with time reversal keeps every level twofold, so no band's spins are split.", "Coordinates of k are in the reciprocal axes of the conventional cell."], "caution": "The crystal's structure or ground state is in some doubt; see the notes after the results.", "structure": {"cell": {"a": 7.822, "b": 9.981, "c": 10.546, "alpha": 75.89, "beta": 65.3, "gamma": 70.72}, "sites": [["C", "2i", -0.012, 0.0599, 0.226], ["C", "2i", 0.0313, 0.3195, 0.4483], ["C", "2i", 0.008, 0.8307, 0.1831], ["C", "2i", 0.0907, 0.0564, 0.7362], ["C", "2i", 0.1617, 0.0634, 0.1104], ["C", "2i", 0.1617, 0.6215, 0.0566], ["C", "2i", 0.182, 0.8336, 0.0648], ["C", "2i", 0.2594, 0.9513, 0.0295], ["C", "2i", 0.3672, 0.574, 0.7356], ["C", "2i", 0.3915, 0.9488, 0.3668], ["C", "2i", 0.4314, 0.4729, 0.8492], ["C", "2i", 0.4881, 0.3555, 0.3778], ["C", "2i", 0.4595, 0.7254, 0.4977], ["H", "2i", 0.0395, 0.5672, 0.5678], ["H", "2i", 0.087, 0.8497, 0.7143], ["H", "2i", 0.068, 0.2701, 0.3557], ["H", "2i", 0.0615, 0.7329, 0.4576], ["H", "2i", 0.2246, 0.0591, 0.6464], ["H", "2i", 0.2191, 0.156, 0.0837], ["H", "2i", 0.2437, 0.9495, 0.3842], ["H", "2i", 0.4018, 0.0556, 0.3637], ["H", "2i", 0.3939, 0.9524, 0.9396], ["H", "2i", 0.4921, 0.9033, 0.27], ["H", "2i", 0.5027, 0.3672, 0.8134], ["H", "2i", 0.4645, 0.4919, 0.1321], ["O", "2i", 0.2055, 0.3009, 0.4735], ["O", "2i", 0.2054, 0.5998, 0.7331], ["O", "2i", 0.4447, 0.8648, 0.4838], ["O", "2i", 0.432, 0.6694, 0.4212], ["N", "2i", 0.2642, 0.7144, 0.9953], ["N", "2i", 0.3266, 0.3708, 0.3644], ["S", "2i", 0.0509, 0.3282, 0.7968], ["S", "2i", 0.2285, 0.4515, 1.0095]], "relaxed_in": "r²SCAN+rVV10", "starting_structure": "a measured one from the Crystallography Open Database"}, "values": {"r²SCAN_gap_without_the_coupling_eV": 2.0, "r²SCAN_gap_with_the_coupling_eV": 2.0, "valence_top_at": "zone-boundary point k = (0.5, 0, 0.5)", "conduction_bottom_at": "zone-boundary point k = (0, 0.5, 0)", "valence_spin_splitting_meV": 0, "valence_spin_splitting_coefficient_α_eV_Å": 0, "conduction_spin_splitting_meV": 0, "conduction_spin_splitting_coefficient_α_eV_Å": 0}, "ground_state": {"method": "r²SCAN+rVV10", "program": "dft", "energy_above_hull_meV_per_atom": 317, "magnetic_order": "none"}, "notes_on_the_results": {"notes": ["Without the coupling, neither edge is a threefold level that lies clear of the other bands, so no split-off energy is given.", "The remaining notes are on the crystal's structure and ground state.", "Its volume ends 8% smaller than in the measured structure from which it began. The calculation leaves out thermal and zero-point expansion.", "In our tests on crystals of molecules, so narrow a gap in r²SCAN+rVV10 was typically 25 to 40% narrower than HSE06's, which may itself be too narrow."]}, "run_times": {"this_property": ["r²SCAN single point, 2 runs (66 atoms): 18 s (18 k-points) and 34 s (60 k-points) on 16 vCPUs (Intel Xeon).", "r²SCAN single point with band energies, 3 runs (66 atoms, 18 k-points): from 28 s (bands at 30 k-points) to 49 s (bands at 94 k-points) on 16 vCPUs (Intel Xeon), summing to 1.9 min.", "r²SCAN+SOC single point with band energies (66 atoms, 18 k-points, with a search for the band edges over many further k-points): 44 s on 16 vCPUs (Intel Xeon).", "Together these used 56 vCPU-minutes."]}}